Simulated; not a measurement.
{"formula": "K2PbSnSb2", "space_group": "P3m1", "property": "relaxed structure and formation energy", "method": {"name": "r²SCAN+rVV10", "program": "dft"}, "notes": ["A learned potential took the relaxation's first steps, and DFT finished it. No distortion of lower symmetry was looked for, except any that an order of spins or orbitals brings, so the crystal may be unstable against one.", "The values with spin–orbit coupling rest on a further run, with no atom moved. All the others leave it out.", "The hull is built from a list of measured and predicted phases of these elements, in the same method. Most of those were relaxed by a learned potential and then loosely by DFT, which in a few left the potential's cell as it was.", "Without spin–orbit coupling, which lowers free atoms of Tl, Pb, Bi and Po, the cohesive energy is too high.", "A label such as K1 counts that element's sites, in the structure's order.", "The formation energy is relative to bcc K, fcc Pb, grey Sn and rhombohedral Sb.", "Our list of phases has no other structure of this formula, so none was compared.", "Without spin–orbit coupling, the gap in r²SCAN+rVV10 of a compound of Pb, Bi or Po can be far wider than the real one, as it is in PbTe and Bi₂Te₃."], "caution": "Some of these results are doubtful; see the notes after them.", "structure": {"cell": {"a": 5.586, "c": 7.232}, "sites": [["K", "1a", 0, 0, 0], ["K", "1a", 0, 0, 0.4946], ["Pb", "1b", "1/3", "2/3", 0.7117], ["Sn", "1c", "2/3", "1/3", 0.2102], ["Sb", "1b", "1/3", "2/3", 0.2707], ["Sb", "1c", "2/3", "1/3", 0.7869]], "relaxed_in": "r²SCAN+rVV10", "before_relaxation": {"source": "a calculated one from the Open Quantum Materials Database", "space_group": "P3m1", "cell": {"a": 5.636, "c": 7.578}, "sites": [["K", "1a", 0, 0, 0], ["K", "1a", 0, 0, 0.493], ["Pb", "1b", "1/3", "2/3", 0.7043], ["Sn", "1c", "2/3", "1/3", 0.2041], ["Sb", "1b", "1/3", "2/3", 0.2772], ["Sb", "1c", "2/3", "1/3", 0.7932]]}}, "values": {"formation_energy_eV_per_atom": -0.326, "energy_above_hull_meV_per_atom": 93, "cohesive_energy_eV_per_atom": 2.66, "band_gap_eV": 0.07, "gap_is_direct": false, "least_direct_gap_eV": 0.67, "density_g_per_cm3": 5.5, "volume_Å3_per_atom": 32.57, "magnetic_order": "none", "formation_energy_with_spin_orbit_eV_per_atom": -0.324, "band_gap_with_spin_orbit_eV": 0.0, "states_at_fermi_level_with_spin_orbit_per_eV_per_atom": null, "dimensions_of_bonding": 3, "is_polar": true, "nearest_neighbours_Å": {"Sn–Sb": 3.06, "Pb–Sb": 3.19, "K–Sn": 3.57, "K–K": 3.58}, "neighbours": {"K1": "3 Sn at 3.57 Å, 6 Sb (3 at 3.57 and 3 at 3.77 Å), 2 K at 3.58 and 3.66 Å and 3 Pb at 3.84 Å", "K2": "2 K at 3.58 and 3.66 Å, 3 Pb at 3.59 Å, 6 Sb (3 at 3.61 and 3 at 3.86 Å) and 3 Sn at 3.82 Å", "Pb": "4 Sb (1 at 3.19 and 3 at 3.27 Å) and 6 K (3 at 3.59 and 3 at 3.84 Å)", "Sn": "4 Sb (1 at 3.06 and 3 at 3.25 Å) and 6 K (3 at 3.57 and 3 at 3.82 Å)", "Sb1": "1 Pb at 3.19 Å, 3 Sn at 3.25 Å and 6 K (3 at 3.61 and 3 at 3.77 Å)", "Sb2": "1 Sn at 3.06 Å, 3 Pb at 3.27 Å and 6 K (3 at 3.57 and 3 at 3.86 Å)"}, "lowest_mixture_of_other_formulas": [{"formula": "KSnSb", "space_group": "P6_3mc", "share_of_atoms": 0.5, "formation_energy_eV_per_atom": -0.43, "structure_is_from": "the Materials Project"}, {"formula": "KPbSb", "space_group": "P6_3mc", "share_of_atoms": 0.5, "formation_energy_eV_per_atom": -0.409, "structure_is_by_analogy": true}], "energy_above_that_mixture_meV_per_atom": 93}, "notes_on_the_results": {"notes": ["With a gap as narrow as this crystal's, r²SCAN+rVV10 can put the wrong valley lowest, as it does in Ge.", "No moments survive from a start with parallel spins.", "The band gap is indirect, from a point near k = (0.33, 0.33, 0.33) to a point near k = (0.13, 0.13, 0). The least direct gap lies at a point near k = (0.35, 0.31, 0.5). Here k is in the reciprocal axes of the conventional cell.", "With spin–orbit coupling it has no gap, as the valence and conduction bands overlap by at least 0.22 eV.", "No value is given for the states at the Fermi level with spin–orbit coupling, since the states vary too steeply with energy there for an average to describe them."], "on_the_method": {"known_error": "On compounds with a large volume per atom in our tests, it missed measured formation enthalpies by 0.06 eV per atom and volumes by 1.7% on average. Its competing phases and elements may have used any of our builds. Put on one zero, their energies agreed within 0.13 meV per atom in nine of ten, but about one magnetic run in fifty ended in another state."}}, "run_times": {"relaxation_and_ground_state": ["The learned potential PET-MAD, first guess at the structure, which DFT may not use (6 atoms): 13 s on 4 vCPUs (AMD EPYC).", "r²SCAN+rVV10 single point, 5 runs (6 atoms): from 6 s (72 k-points, light settings) to 14 s (4×4×4 k-mesh, spin-polarised) on 4 vCPUs (Intel Xeon), summing to 47 s.", "r²SCAN+rVV10 relaxation (6 atoms, 100 k-points, 5 steps): 14 s on 4 vCPUs (Intel Xeon).", "r²SCAN+rVV10 single point with band energies, 5 runs (6 atoms, 144 k-points): from 9 s (bands at 11 k-points) to 24 s (bands at 106 k-points) on 4 vCPUs (Intel Xeon), summing to 74 s.", "r²SCAN+rVV10+SOC single point with band energies (6 atoms, 72 k-points, bands at 13 k-points): 5 s on 16 vCPUs (AMD EPYC).", "r²SCAN+rVV10+SOC single point with density of states (6 atoms, 108 k-points, 864-point k-mesh for the density of states): 32 s on 16 vCPUs (Intel Xeon).", "Together these used 20 vCPU-minutes."]}}